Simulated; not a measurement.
{"formula": "Sr3PdSi2", "space_group": "P2_1/c", "property": "effective masses", "method": {"name": "r²SCAN without spin–orbit coupling or phonons, as the bare bands' conductivity masses, averaged over each edge's carriers at 300 K", "program": "The DFT code and BoltzTraP2 26.3.1", "known_error": "Our tests don't cover masses that fail their checks, or that are from a gap under 0.1 eV."}, "notes": ["Carrier masses, by BoltzTraP2 on the DFT code's bands in r²SCAN without spin–orbit coupling, whose gap is 0.08 eV. They are averaged over the carriers in all of a band edge's valleys at 300 K, with one relaxation time. Below, k is in the reciprocal axes of the conventional cell. The figures in these notes are only a guide, and aren't given as values.", "The remaining notes are on the crystal's structure and ground state.", "In an intermetallic compound, boride, carbide or silicide of a transition metal, the gap in r²SCAN can be too wide as well as too narrow."], "caution": "Some of these results are doubtful; see the notes after them.", "structure": {"cell": {"a": 6.269, "b": 11.07, "c": 10.415, "beta": 107.02}, "sites": [["Sr", "4e", 0.1607, 0.2334, 0.3438], ["Sr", "4e", 0.2284, 0.6103, 0.9746], ["Sr", "4e", 0.3018, 0.5223, 0.613], ["Pd", "4e", 0.3859, 0.704, 0.2828], ["Si", "4e", 0.1715, 0.5134, 0.274], ["Si", "4e", 0.3396, 0.1371, 0.6396]], "relaxed_in": "r²SCAN", "starting_structure": "a calculated one from the Alexandria database"}, "values": {"electron_mass_mₑ": null, "hole_mass_mₑ": null}, "ground_state": {"method": "r²SCAN", "program": "dft", "energy_above_hull_meV_per_atom": 78, "magnetic_order": "none"}, "notes_on_the_results": {"notes": ["Electrons, whose edge lies at a point near k = (0.25, 0.24, −0.14): 0.41 mₑ at 4° from the normal to the bc plane, 0.73 along b and 0.74 at 4° from c, with a harmonic mean of 0.58. Their density-of-states mass, with all bands and valleys, is 1.48 mₑ. At the edge's own wavevector, the next band lies 0.44 eV higher. Among the states within 0.1 eV of the edge, that vertical distance falls to about 0.11 eV.", "Holes, whose edge lies at a point near k = (0.38, 0, 0.17): 0.74 mₑ along b, 1.06 at 16° from the normal to the ab plane and 2.26 at 16° from a, with a harmonic mean of 1.09. Their density-of-states mass, with all bands and valleys, is 2.49 mₑ. At the edge's own wavevector, the next band lies 0.27 eV lower. Among the states within 0.1 eV of the edge, that vertical distance falls to zero.", "With a gap under 0.1 eV the masses are unsure, since a slight error in the levels could close it, or change a light mass greatly."]}, "run_times": {"this_property": ["r²SCAN single point with band energies, 7 runs (24 atoms, 45 k-points): from 14 s (bands at 2 k-points) to 2.0 min (bands at 320 k-points) on 16 vCPUs, summing to 5.3 min.", "BoltzTraP2, band interpolation and Boltzmann transport (24 atoms, 9 bands, 710 irreducible k-points): 14 s on 4 vCPUs (AMD EPYC).", "Together these used 86 vCPU-minutes."]}}